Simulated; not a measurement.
{"material": "amorphous SiO₂/largely crystalline HfO₂ with an oxide layer of 75% In and 25% Sr", "family": "dipole layers between amorphous silica and largely crystalline hafnia", "design": {"dopant": "In", "codopant": "Sr", "share": 25}, "added_cations_1e14_per_cm2": {"In": 5.44, "Sr": 1.81}, "method": "Learned potentials made this structure. NEP89 quenched the two films, and PET-MAD relaxed them, and then, with every mass set to 25 u, melted the middle of the stack at 5000 K, held it at 3200 K for 4.5 ps, cooled it to 1400 K in 9 ps and then to 100 K, and relaxed it. r²SCAN at 500 eV (PAW, Γ point, dipole correction) then relaxed it for up to 12 steps, towards 0.12 eV/Å. Atoms tagged 0 stayed where the potentials put them, and those tagged 2 moved as one body. The undoped stacks' and crystalline oxides' values were calculated beforehand in the DFT code, with the same PAW files. A threshold shift is the vacuum step of a blank, which is the same stack with a layer of HfO₂, less this stack's.", "check_against_measurements": "This method missed its check: for six elements, differences between mean shifts were 0.32 V off, where 0.25 was allowed and predicting no change gives 0.44. That supports a large change's direction, and not its size. The other quantities are unchecked. No measured shift was compared for In. Measured with Sr alone, in other stacks: the most negative of five caps of unknown dose (Kirsch et al., Applied Physics Letters, 2008), whose shifts were 0.25 to 0.6 V in size (Sivasubramani et al., VLSI Symposium 2007).", "limits": "There is no silicon channel, gate metal or fixed charge, and the layer was put at the interface by hand. The potentials have no explicit long-range electrostatics. PET-MAD's energies favour large dipoles more than r²SCAN's do, so it probably exaggerates differences between layers. The slab's free faces can set its gap. The melt's height is fixed by an assumed volume for each oxide, which the added thickness mostly repeats.", "note": "This is one small glass. Its step scatters from glass to glass by 0.6 to 1.2 V, depending on the layer, so only the mean of many is a prediction. A state's shares are as the DFT code divides it among the atoms, and another division would give other shares.", "zero_of_the_shifts": "The blank only adds HfO₂ to HfO₂, which should shift nothing, yet its vacuum step lies 0.26 ± 0.05 V from that of the stack with no layer, for an unknown cause. So the zero of these shifts is unsure by about that much, and those from the blank were mostly more negative than the measured ones.", "threshold_shift_of_all_cells_V": {"mean": -0.549, "standard_error": 0.076, "cells": 127, "mean_from_the_stack_with_no_layer": -0.278}, "r2SCAN": {"vacuum_step_hafnia_less_silica_eV": -1.304, "slab_gap_eV": 3.126, "highest_filled_state_shares": {"O": 0.96, "Si": 0.02, "Hf": 0.0, "In": 0.02, "Sr": 0.0}, "lowest_empty_state_shares": {"O": 0.55, "Si": 0.01, "Hf": 0.11, "In": 0.31, "Sr": 0.02}, "threshold_shift_V": 0.53, "largest_force_left_eV_per_angstrom": 0.095, "dopants": {"In": {"effective_coordination_number": 5.04, "oxygen_bond_angstrom": 2.15, "share_of_its_oxygens_on_Si": 0.29, "share_of_its_oxygens_on_Hf": 0.79}, "Sr": {"effective_coordination_number": 6.21, "oxygen_bond_angstrom": 2.676, "share_of_its_oxygens_on_Si": 0.14, "share_of_its_oxygens_on_Hf": 0.93}}, "Si_O_Si_bridges": 44, "oxygens_on_one_Si": 8, "O_O_bonds": 0}, "structure_from_the_learned_potentials": {"cell_angstrom": [10.5, 10.5, 29.0], "elements": "O O O O O O Si O O O O Si O Si O O O O O O Si Si O O O Si O O Si Si O O Si O O O Si Si O O O Si O Si O Si O O O O O Si Si Si O O Si Si O Si O Si O Si O O O Si O O O Si O O O Hf O O O Hf Hf Hf O O O Hf Hf O O O O O O O O O O O Hf O O Hf O Hf O Hf O O Hf Hf O O Hf O O Hf Hf Hf O O O O O Hf Hf Hf O O O O O O Hf O O O Hf Hf O O Hf Hf O O In O O O In O In O O Sr O Sr O O In In In O O", "tags": "1000110101101101010001000110101111010011010010111001100011011011001000101211222212112122121222211111122121122121211221122221211112122112111222121111111111111111111", "positions_angstrom": [[0.073, 5.073, 12.847], [0.661, 9.747, 8.134], [6.392, 0.08, 5.869], [7.056, 6.276, 7.759], [0.868, 2.823, 11.851], [6.57, 4.258, 9.606], [3.548, 4.322, 8.381], [1.13, 0.253, 12.535], [1.014, 5.761, 5.511], [1.707, 9.187, 10.498], [5.255, 8.072, 13.427], [2.032, 4.522, 5.81], [3.878, 7.076, 11.512], [6.764, 9.462, 9.912], [0.21, 8.219, 6.016], [8.713, 2.123, 9.417], [8.786, 9.761, 6.859], [3.999, 5.28, 9.58], [6.623, 9.384, 8.284], [3.448, 2.837, 9.028], [7.683, 5.137, 8.69], [4.61, 8.438, 11.969], [4.848, 4.446, 7.412], [6.923, 8.059, 5.934], [3.56, 4.6, 5.158], [0.459, 6.349, 9.481], [4.834, 2.949, 11.443], [0.083, 6.417, 7.923], [1.553, 10.28, 9.346], [8.781, 2.547, 7.884], [7.931, 8.491, 10.414], [2.373, 4.942, 11.614], [1.88, 9.381, 12.075], [3.476, 9.553, 12.367], [0.452, 0.403, 5.756], [0.289, 4.824, 10.098], [10.4, 6.648, 6.312], [6.131, 1.59, 6.437], [2.013, 6.733, 9.629], [0.464, 6.728, 14.891], [1.228, 3.154, 5.361], [0.818, 4.418, 11.579], [7.602, 1.926, 6.996], [0.953, 1.858, 6.322], [10.236, 7.406, 10.464], [5.069, 4.354, 5.805], [8.377, 5.917, 9.913], [5.438, 8.98, 10.712], [6.017, 5.196, 12.159], [2.431, 1.623, 6.932], [10.278, 2.245, 7.376], [0.376, 1.324, 11.545], [8.061, 1.659, 10.816], [3.51, 1.493, 8.124], [5.62, 2.829, 5.485], [5.017, 1.381, 7.59], [8.694, 7.162, 10.899], [6.15, 3.911, 11.19], [8.871, 6.285, 5.826], [3.062, 6.035, 10.628], [0.812, 1.05, 10.011], [7.275, 6.494, 6.167], [8.503, 6.869, 12.466], [1.808, 7.359, 14.183], [2.263, 4.556, 7.422], [8.531, 4.134, 7.752], [7.037, 0.465, 10.449], [10.399, 9.663, 6.689], [6.222, 5.468, 5.412], [3.064, 0.186, 8.933], [2.292, 8.578, 15.099], [7.186, 9.444, 6.748], [8.035, 9.055, 19.763], [4.118, 10.293, 23.829], [4.218, 6.874, 20.028], [9.288, 7.464, 19.696], [9.354, 2.647, 21.828], [7.614, 7.853, 23.784], [7.62, 10.296, 23.832], [5.865, 3.894, 23.412], [2.146, 2.476, 19.733], [7.617, 1.236, 22.307], [3.241, 10.306, 16.778], [1.171, 4.19, 16.638], [4.116, 2.6, 23.779], [4.233, 0.554, 18.365], [4.12, 6.48, 22.306], [9.367, 0.116, 22.018], [2.278, 6.85, 18.03], [4.114, 5.044, 23.837], [7.058, 5.679, 15.109], [2.36, 2.64, 21.827], [0.62, 5.04, 23.842], [9.362, 7.894, 21.826], [5.869, 0.117, 22.015], [7.87, 1.377, 20.159], [7.7, 6.38, 20.225], [4.798, 6.938, 15.894], [2.215, 8.027, 19.702], [5.387, 1.79, 17.017], [1.995, 4.349, 19.417], [5.87, 9.146, 23.404], [5.863, 2.644, 21.824], [0.713, 5.293, 18.252], [7.615, 5.045, 23.841], [9.814, 2.964, 16.538], [6.266, 9.436, 15.829], [0.61, 2.598, 23.782], [9.364, 3.895, 23.416], [5.872, 8.486, 19.73], [5.869, 5.365, 22.022], [3.804, 9.289, 19.424], [7.617, 6.484, 22.312], [7.829, 2.483, 16.343], [6.026, 10.198, 18.627], [2.371, 9.142, 23.405], [0.621, 6.478, 22.309], [6.758, 7.494, 16.172], [0.504, 1.413, 15.979], [2.376, 7.889, 21.82], [7.61, 2.602, 23.785], [4.124, 7.851, 23.777], [9.368, 5.368, 22.029], [9.306, 0.198, 19.588], [4.117, 1.231, 22.304], [8.978, 6.124, 14.243], [3.895, 1.501, 20.129], [6.242, 7.428, 18.111], [0.54, 1.317, 20.121], [0.626, 7.848, 23.776], [0.63, 6.564, 20.198], [2.369, 5.362, 22.019], [9.368, 9.147, 23.409], [2.752, 2.06, 17.846], [9.554, 4.31, 15.117], [0.618, 10.289, 23.835], [6.094, 3.542, 16.255], [2.45, 1.561, 15.908], [0.419, 9.042, 19.322], [2.365, 0.114, 22.016], [0.616, 1.23, 22.309], [2.366, 3.894, 23.412], [9.696, 3.835, 18.345], [5.87, 7.893, 21.82], [1.274, 4.624, 14.581], [1.352, 8.024, 12.765], [9.781, 6.762, 17.909], [5.622, 4.597, 17.815], [7.116, 0.486, 16.967], [2.409, 2.94, 14.383], [4.101, 2.478, 13.232], [7.394, 2.885, 11.616], [3.873, 0.845, 14.487], [7.571, 3.826, 19.871], [9.057, 0.234, 17.624], [0.136, 8.776, 16.536], [5.018, 3.822, 14.645], [9.291, 1.126, 11.739], [4.25, 9.33, 15.067], [4.323, 6.202, 17.95], [5.054, 5.872, 13.882], [8.601, 7.746, 15.406], [2.827, 6.086, 14.088]]}, "structure_after_r2SCAN": {"cell_angstrom": [10.5, 10.5, 29.0], "elements": "O O O O O O Si O O O O Si O Si O O O O O O Si Si O O O Si O O Si Si O O Si O O O Si Si O O O Si O Si O Si O O O O O Si Si Si O O Si Si O Si O Si O Si O O O Si O O O Si O O O Hf O O O Hf Hf Hf O O O Hf Hf O O O O O O O O O O O Hf O O Hf O Hf O Hf O O Hf Hf O O Hf O O Hf Hf Hf O O O O O Hf Hf Hf O O O O O O Hf O O O Hf Hf O O Hf Hf O O In O O O In O In O O Sr O Sr O O In In In O O", "tags": "1000110101101101010001000110101111010011010010111001100011011011001000101211222212112122121222211111122121122121211221122221211112122112111222121111111111111111111", "positions_angstrom": [[0.265, 5.206, 12.823], [0.661, 9.747, 8.134], [6.392, 0.08, 5.869], [7.056, 6.276, 7.759], [0.8, 2.868, 11.872], [6.601, 4.234, 9.556], [3.548, 4.322, 8.381], [1.186, 0.304, 12.522], [1.014, 5.761, 5.511], [1.685, 9.209, 10.499], [5.42, 8.188, 13.298], [2.032, 4.522, 5.81], [3.925, 7.113, 11.483], [6.787, 9.481, 9.897], [0.21, 8.219, 6.016], [8.745, 2.11, 9.414], [8.786, 9.761, 6.859], [4.035, 5.31, 9.543], [6.623, 9.384, 8.284], [3.448, 2.837, 9.028], [7.683, 5.137, 8.69], [4.655, 8.493, 11.89], [4.848, 4.446, 7.412], [6.923, 8.059, 5.934], [3.56, 4.6, 5.158], [0.489, 6.369, 9.47], [4.929, 3.023, 11.348], [0.083, 6.417, 7.923], [1.55, 10.297, 9.342], [8.781, 2.547, 7.884], [7.943, 8.521, 10.451], [2.457, 4.915, 11.561], [1.948, 9.44, 12.057], [3.545, 9.626, 12.282], [0.452, 0.403, 5.756], [0.314, 4.849, 10.091], [10.4, 6.648, 6.312], [6.131, 1.59, 6.437], [2.04, 6.751, 9.637], [0.828, 6.79, 14.927], [1.228, 3.154, 5.361], [0.888, 4.445, 11.55], [7.602, 1.926, 6.996], [0.953, 1.858, 6.322], [10.245, 7.436, 10.416], [5.069, 4.354, 5.805], [8.362, 5.931, 9.921], [5.423, 9.003, 10.595], [6.154, 5.262, 12.081], [2.431, 1.623, 6.932], [10.278, 2.245, 7.376], [0.4, 1.35, 11.538], [8.097, 1.656, 10.812], [3.51, 1.493, 8.124], [5.62, 2.829, 5.485], [5.017, 1.381, 7.59], [8.718, 7.181, 10.892], [6.254, 3.954, 11.144], [8.871, 6.285, 5.826], [3.119, 6.058, 10.608], [0.843, 1.09, 10.005], [7.275, 6.494, 6.167], [8.632, 6.893, 12.47], [2.114, 7.46, 14.172], [2.263, 4.556, 7.422], [8.531, 4.134, 7.752], [7.05, 0.48, 10.452], [10.399, 9.663, 6.689], [6.222, 5.468, 5.412], [3.064, 0.186, 8.933], [2.639, 8.709, 15.021], [7.186, 9.444, 6.748], [8.606, 9.306, 19.645], [4.716, 10.564, 23.705], [4.794, 7.096, 19.931], [9.869, 7.718, 19.585], [9.953, 2.917, 21.704], [8.213, 8.124, 23.66], [8.218, 10.566, 23.708], [6.464, 4.165, 23.288], [2.736, 2.755, 19.622], [8.215, 1.506, 22.182], [3.662, 10.441, 16.743], [1.65, 4.327, 16.543], [4.714, 2.871, 23.655], [4.744, 0.748, 18.26], [4.719, 6.751, 22.182], [9.966, 0.387, 21.894], [2.816, 7.103, 17.918], [4.713, 5.314, 23.713], [7.432, 5.777, 15.073], [2.959, 2.911, 21.702], [1.219, 5.311, 23.717], [9.961, 8.165, 21.702], [6.468, 0.388, 21.89], [8.446, 1.643, 20.039], [8.27, 6.647, 20.101], [5.196, 7.133, 15.801], [2.763, 8.281, 19.574], [5.845, 1.953, 16.86], [2.634, 4.623, 19.218], [6.468, 9.416, 23.28], [6.461, 2.914, 21.699], [1.259, 5.528, 18.109], [8.214, 5.316, 23.717], [10.289, 3.113, 16.547], [6.692, 9.613, 15.694], [1.209, 2.869, 23.658], [9.963, 4.166, 23.292], [6.456, 8.706, 19.614], [6.467, 5.635, 21.898], [4.379, 9.512, 19.362], [8.216, 6.754, 22.187], [8.294, 2.689, 16.355], [6.564, 10.412, 18.505], [2.969, 9.413, 23.28], [1.219, 6.748, 22.185], [7.174, 7.681, 16.05], [0.956, 1.54, 15.966], [2.975, 8.16, 21.695], [8.208, 2.872, 23.66], [4.723, 8.121, 23.653], [9.967, 5.638, 21.905], [9.875, 0.463, 19.481], [4.715, 1.502, 22.18], [9.338, 6.214, 14.206], [4.479, 1.759, 20.001], [6.757, 7.629, 17.988], [1.13, 1.586, 19.993], [1.224, 8.119, 23.652], [1.21, 6.805, 20.078], [2.967, 5.633, 21.895], [9.966, 9.417, 23.285], [3.265, 2.249, 17.75], [9.945, 4.416, 15.112], [1.217, 10.56, 23.711], [6.555, 3.736, 16.138], [2.887, 1.706, 15.852], [0.973, 9.296, 19.217], [2.964, 0.385, 21.891], [1.214, 1.501, 22.185], [2.965, 4.164, 23.288], [10.234, 4.084, 18.308], [6.468, 8.163, 21.695], [1.622, 4.717, 14.472], [1.48, 8.09, 12.8], [10.34, 7.009, 17.801], [6.081, 4.751, 17.716], [7.595, 0.667, 16.835], [2.713, 3.011, 14.26], [4.443, 2.558, 13.203], [7.476, 2.91, 11.612], [4.234, 0.916, 14.418], [8.035, 4.078, 19.718], [9.548, 0.485, 17.529], [0.552, 9.039, 16.442], [5.345, 3.944, 14.605], [9.317, 1.088, 11.729], [4.615, 9.422, 15.038], [4.818, 6.375, 17.897], [5.351, 6.004, 13.839], [9.003, 7.894, 15.311], [3.146, 6.202, 14.016]]}, "run_times": ["melt and quench of 2 cells with the learned potential PET-MAD, 64 runs (163 atoms): 2,027 to 4,912 s each on 4 vCPUs (AMD EPYC, Intel Xeon).", "r²SCAN relaxation, 127 runs (163 atoms): 136 to 1,043 s each on 16 vCPUs (AMD EPYC, Intel Xeon).", "HSE06 single point, 4 runs (163 atoms): 420 to 833 s each on 16 vCPUs (AMD EPYC, Intel Xeon)."]}